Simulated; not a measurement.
{"formula": "Hf2TiPt4Sb4", "space_group": "I-42m", "property": "infrared spectrum", "method": {"name": "r²SCAN, from the harmonic vibrations at Γ and the Born charges", "program": "dft", "known_error": "In our tests of r²SCAN on 200 measured infrared and Raman lines of 41 crystals, half of the frequencies were within 1.6% and nine in ten within 7%, soft ones worst, but no intensity was compared with a measurement."}, "notes": ["By symmetry, the optical modes are 3A1 + 2B1, seen in Raman spectra alone; 5B2 + 9E, seen in both Raman and infrared spectra; and 2A2, seen in neither.", "Only a few kinds of bond are examined in naming a mode's motion, so it may also stretch others.", "The lines are at their harmonic, transverse frequencies. Stability away from Γ wasn't calculated. Intensities are areas, averaged over directions and for a mole of the formula as it's written. A relative one has the largest as 100, and is null where symmetry forbids the line. Brackets give the direction of the field that is absorbed. Only the main shares of the kinetic energy are given.", "The values leave out spin–orbit coupling."], "caution": "The crystal's structure or ground state is in some doubt; see the notes after the results.", "structure": {"cell": {"a": 6.305, "c": 12.387}, "sites": [["Hf", "4d", 0, 0.5, 0.25], ["Ti", "2a", 0, 0, 0], ["Pt", "8i", 0.2299, 0.2299, 0.1284], ["Sb", "4c", 0, 0.5, 0], ["Sb", "4e", 0, 0, 0.2685]], "relaxed_in": "r²SCAN", "starting_structure": "a calculated one from the Open Quantum Materials Database"}, "values": {"infrared_active_lines": 14, "strongest_line_cm-1": 170, "its_intensity_km_per_mol": 573, "total_intensity_km_per_mol": 1439, "highest_polar_longitudinal_frequency_cm-1": 261, "lines": [{"frequency_cm-1": 91, "symmetry": "E (⊥ c)", "relative_intensity": 0, "raman_active": true, "kinetic_energy": "Pt 64%, Sb 22%"}, {"frequency_cm-1": 96, "symmetry": "E (⊥ c)", "relative_intensity": 0, "raman_active": true, "kinetic_energy": "Pt 76%, Sb 23%"}, {"frequency_cm-1": 100, "symmetry": "A1", "relative_intensity": null, "raman_active": true, "kinetic_energy": "Pt 52%, Sb 48%"}, {"frequency_cm-1": 106, "symmetry": "B1", "relative_intensity": null, "raman_active": true, "kinetic_energy": "Pt 73%, Hf 27%"}, {"frequency_cm-1": 109, "symmetry": "B2 (∥ c)", "relative_intensity": 0, "raman_active": true, "kinetic_energy": "Pt 45%, Sb 38%, Hf 17%"}, {"frequency_cm-1": 114, "symmetry": "A2", "relative_intensity": null, "raman_active": false, "kinetic_energy": "Pt 77%, Sb 23%"}, {"frequency_cm-1": 115, "symmetry": "E (⊥ c)", "relative_intensity": 0, "raman_active": true, "kinetic_energy": "Sb 44%, Hf 42%"}, {"frequency_cm-1": 126, "symmetry": "E (⊥ c)", "relative_intensity": 2, "raman_active": true, "kinetic_energy": "Sb 51%, Hf 37%"}, {"frequency_cm-1": 129, "symmetry": "B2 (∥ c)", "relative_intensity": 6, "raman_active": true, "kinetic_energy": "Pt 55%, Hf 25%, Sb 18%"}, {"frequency_cm-1": 135, "symmetry": "A1", "relative_intensity": null, "raman_active": true, "kinetic_energy": "Pt 99%"}, {"frequency_cm-1": 141, "symmetry": "E (⊥ c)", "relative_intensity": 5, "raman_active": true, "kinetic_energy": "Sb 61%, Hf 23%", "motion": "stretches Pt–Sb"}, {"frequency_cm-1": 158, "symmetry": "B1", "relative_intensity": null, "raman_active": true, "kinetic_energy": "Hf 73%, Pt 27%"}, {"frequency_cm-1": 160, "symmetry": "A1", "relative_intensity": null, "raman_active": true, "kinetic_energy": "Sb 51%, Pt 49%", "motion": "stretches Pt–Sb"}, {"frequency_cm-1": 169, "symmetry": "B2 (∥ c)", "relative_intensity": 46, "raman_active": true, "kinetic_energy": "Pt 48%, Sb 47%", "motion": "stretches Pt–Sb"}, {"frequency_cm-1": 170, "symmetry": "E (⊥ c)", "relative_intensity": 100, "raman_active": true, "kinetic_energy": "Sb 47%, Pt 46%", "motion": "stretches Pt–Sb"}, {"frequency_cm-1": 184, "symmetry": "E (⊥ c)", "relative_intensity": 4, "raman_active": true, "kinetic_energy": "Sb 53%, Hf 27%, Pt 18%", "motion": "stretches Pt–Sb"}, {"frequency_cm-1": 186, "symmetry": "A2", "relative_intensity": null, "raman_active": false, "kinetic_energy": "Sb 77%, Pt 23%", "motion": "stretches Pt–Sb"}, {"frequency_cm-1": 190, "symmetry": "B2 (∥ c)", "relative_intensity": 10, "raman_active": true, "kinetic_energy": "Sb 61%, Hf 31%"}, {"frequency_cm-1": 203, "symmetry": "E (⊥ c)", "relative_intensity": 0, "raman_active": true, "kinetic_energy": "Sb 61%, Hf 27%", "motion": "stretches Pt–Sb"}, {"frequency_cm-1": 251, "symmetry": "B2 (∥ c)", "relative_intensity": 17, "raman_active": true, "kinetic_energy": "Ti 89%"}, {"frequency_cm-1": 256, "symmetry": "E (⊥ c)", "relative_intensity": 60, "raman_active": true, "kinetic_energy": "Ti 86%"}]}, "ground_state": {"method": "r²SCAN", "program": "dft", "energy_above_hull_meV_per_atom": 4, "magnetic_order": "none"}, "notes_on_the_results": {"notes": ["The Born charges, as means over directions and each element's atoms, are 2.48 for Hf, 2.49 for Ti, −3.27 for Pt and 1.41 for Sb. A line's dipole needn't follow from the mean Born charges, since their principal values run from 1.02 to 1.82 for Sb.", "The remaining notes are on the crystal's structure and ground state.", "Without spin–orbit coupling, a narrow gap in r²SCAN of a compound of Sb, Te, Hg or Tl can be too wide as well as too narrow."]}, "run_times": {"this_property": ["r²SCAN DFPT Γ-point phonons, permittivity and Born charges with their ground state (11 atoms, 5×5×5 k-mesh, further k-points of its own for the field's response): 95 s on 16 vCPUs (AMD EPYC)."]}}